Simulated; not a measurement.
{"material": "amorphous C₇₂H₂₈ at 2.498 g/cm³", "nominal_atomic_percent": {"C": 72.0, "H": 28.0}, "how_its_cells_were_made": "Learned potentials (NEPs) cooled 6 melts of about 122 atoms (starting temperature 4000 K) at 8.8 to 35 K/ps, at the stated density. Of several coolings of each, the amorphous one of lowest energy was annealed by the learned potential PET-MAD. The amorphous ones were 5 from NEP89. VASP, in r²SCAN+rVV10 without spin, then relaxed each glass's atoms at 0 K. Springs hindered gas molecules from forming while it was hot. The density is an input. So fast a quench leaves far more dangling bonds than a real film has, and the composition may really crystallise or unmix.", "remarks": ["Some of these results are doubtful; see the notes after them."], "cell": "Number 4 of 5. One cell's values scatter about the glass's.", "atoms_in_the_cell": {"C": 88, "H": 34}, "structure": {"method": "A learned potential's quench, last relaxed in r²SCAN+rVV10 by our DFT code.", "cubic_cell_side_angstrom": 8.985, "positions_angstrom": {"C": [[4.23, 6.99, 7.22], [5.17, 5.88, 6.86], [8.03, 7.87, 4.0], [3.38, 0.07, 3.37], [2.04, 6.64, 3.71], [5.79, 6.71, 2.93], [5.33, 1.51, 2.41], [2.09, 7.84, 8.32], [0.39, 0.52, 8.76], [2.73, 5.69, 8.83], [6.77, 2.45, 4.99], [5.4, 3.09, 2.98], [4.79, 6.82, 1.74], [1.44, 0.0, 7.71], [1.79, 8.35, 5.31], [1.78, 4.61, 8.44], [0.8, 6.37, 3.15], [1.73, 6.04, 5.98], [0.56, 3.08, 5.26], [5.79, 5.96, 5.49], [7.83, 1.98, 4.05], [2.15, 0.27, 4.27], [5.6, 1.17, 8.22], [6.84, 2.08, 6.35], [6.39, 5.41, 3.22], [2.57, 4.84, 6.07], [6.22, 4.21, 2.36], [8.67, 7.59, 6.5], [1.31, 3.48, 3.0], [8.05, 7.81, 1.17], [0.95, 3.9, 4.29], [0.8, 8.67, 6.4], [3.13, 6.86, 7.99], [0.64, 2.04, 8.93], [0.42, 6.17, 6.4], [2.12, 6.4, 1.1], [6.94, 6.06, 8.88], [4.57, 3.45, 5.39], [0.33, 2.34, 7.44], [8.75, 0.65, 5.83], [4.36, 1.42, 0.03], [3.11, 0.47, 1.93], [4.3, 1.2, 1.39], [3.21, 2.07, 8.49], [3.52, 4.79, 0.79], [1.49, 4.27, 1.94], [8.88, 4.89, 7.0], [6.65, 7.96, 3.22], [4.52, 1.0, 3.71], [7.63, 5.4, 4.07], [7.43, 8.2, 7.78], [8.58, 6.52, 3.81], [4.49, 2.75, 6.59], [3.1, 5.95, 3.22], [3.48, 6.01, 1.83], [8.1, 1.45, 6.95], [2.11, 2.36, 0.48], [3.25, 2.83, 7.34], [0.44, 8.52, 0.96], [0.62, 3.55, 6.64], [8.59, 2.56, 0.92], [7.48, 7.27, 8.9], [2.2, 3.86, 0.73], [7.89, 8.38, 5.4], [5.64, 2.05, 7.04], [1.56, 7.62, 0.55], [6.49, 0.77, 1.55], [1.03, 5.63, 1.89], [4.7, 8.3, 6.72], [6.37, 5.34, 7.73], [3.96, 5.36, 4.12], [7.94, 0.55, 8.19], [7.45, 5.04, 6.71], [6.83, 1.27, 0.11], [3.58, 4.5, 5.16], [7.28, 2.67, 0.22], [0.16, 1.69, 4.8], [5.27, 5.89, 4.14], [2.17, 3.89, 7.11], [0.34, 5.03, 8.4], [5.62, 3.07, 4.49], [7.01, 8.6, 1.93], [5.76, 8.65, 7.75], [2.1, 7.07, 5.09], [7.07, 5.46, 5.48], [1.35, 1.3, 3.98], [2.26, 1.64, 1.78], [1.68, 2.13, 2.89]], "H": [[7.08, 5.48, 0.79], [7.4, 3.13, 8.24], [5.08, 0.74, 4.59], [3.98, 1.89, 3.99], [0.67, 0.03, 1.9], [2.87, 8.63, 1.28], [6.52, 3.22, 0.72], [8.86, 3.49, 1.37], [8.69, 4.46, 0.07], [8.22, 6.97, 1.81], [4.45, 4.3, 0.5], [5.07, 8.2, 5.7], [6.04, 8.63, 3.79], [1.14, 1.79, 6.99], [0.28, 6.06, 8.67], [2.21, 0.75, 7.54], [6.84, 8.51, 5.63], [7.24, 3.91, 2.15], [5.99, 4.4, 8.12], [3.7, 8.03, 3.43], [4.51, 5.02, 6.89], [1.04, 4.92, 4.51], [4.36, 3.38, 2.83], [8.01, 2.71, 3.28], [5.32, 6.51, 0.84], [5.47, 8.12, 8.65], [4.58, 7.87, 1.58], [8.51, 1.86, 1.73], [5.76, 4.52, 1.44], [0.1, 5.65, 1.35], [8.7, 8.54, 3.47], [7.48, 1.09, 3.55], [3.93, 0.08, 6.72], [8.12, 4.46, 3.92]]}}, "density": {"method": "It's an input.", "g_per_cm3": 2.5}, "pressure": {"method": "The static pressure at that density, in r²SCAN+rVV10 by our DFT code.", "known_error": "It was within 1.5 GPa of VASP's in 19 films. It depends on the quench, and isn't a prediction of a deposited film's stress.", "caution": "Some of these results are doubtful; see the notes after them.", "gpa": 15.5, "notes_on_the_results": {"caution": ["At this density the quenched network is strongly compressed, so the values below aren't those of a film that is free of stress."]}}, "thermal_conductivity": {"method": "Calculated by the harmonic theory of Allen and Feldman, in r²SCAN+rVV10 without spin, by our plane-wave PAW DFT code. That relaxed the cell's atoms again at its volume, to 0.003 eV/Å, and found its force constants by perturbation theory, at 500 eV and the k-point (¼, ¼, ¼). They were interpolated to 4×4×4 wavevectors. The long-ranged forces of the Born charges are left out in this cell, where the filled and empty levels at that k-point, which may be a defect's, lie within 0.5 eV, and the levels there are smeared by 0.05 eV. A mode's diffusivity sums its couplings to the others by the heat flux, and we gave that sum's delta function a Gaussian's standard deviation of 2.8 meV, which is four spacings of the lower half of the modes. The modes have Bose–Einstein statistics, and the structure is frozen at every temperature. Anharmonicity, the long free paths of sound waves, any electrons' heat and a film's interfaces are left out.", "known_error": "It failed its check, and can read far too low. For 17 films of silicon nitride, silicon and carbon at room temperature, it gave a median 0.7 of the measured value, and 0.4 to 1.0 for eight in ten. It told them apart no better than one constant does. Hydrogenated silicon came out at a third of the measured value, and a bulk diamond-like carbon at under a tenth. Three carbon films read 0.8 to 1.5 at room temperature, and 0.4 to 0.9 at 100 K.", "cautions": ["Some of these results are doubtful; see the notes after them."], "at_300_k_w_per_m_k": 1.57, "along_x_y_and_z_at_300_k_w_per_m_k": [1.5, 1.41, 1.78], "by_temperature_w_per_m_k": {"100 K": 0.389, "150 K": 0.711, "200 K": 1.03, "250 K": 1.32, "300 K": 1.57, "400 K": 1.94, "500 K": 2.2, "600 K": 2.38}, "notes_on_the_results": {"cautions": ["In this cell, halving or doubling the Gaussian changes the value at 100 K by 32%."]}}, "notes_on_the_results": {"remarks": ["1 of the 6 melts ended with crystallites or stacked layers, and is left out."]}, "run_times": ["r²SCAN+rVV10 relaxation, perturbation theory and Allen–Feldman sums in our DFT code (122 atoms): 405 s on 16 vCPUs (AMD EPYC)."]}